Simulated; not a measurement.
{"formula": "GaAlP2", "space_group": "R3m", "property": "point defect", "of": {"defect": "Al vacancy"}, "method": {"name": "HSE06 supercell at one k-point, with the atoms held where r²SCAN left them after a search in PBEsol, and corrected for its size", "program": "VASP 6.6.1, with our DFT code for the band gap and the permittivities, and pydefect 0.10.1 for the correction", "known_error": "This sort of defect wasn't checked systematically, but donors' levels deeper than 0.1 eV were 0.3 eV from measured ones on average, and anion vacancies' 0.5 eV."}, "notes": ["Charges from +3 to −3 were calculated, in a supercell of 48 atoms whose images lie 10.2 Å apart. There, at one mean-value k-point, away from Γ, VASP relaxed 46 defect structures with PBEsol, and then, with r²SCAN, the best at each charge that the defect held. A relaxation stops, often at its first step in the second functional, once it is predicted to gain under 4 meV more in the first or 8 meV in the second, and that gain is counted. One that runs out of steps may have up to 50 meV left. The size correction (after Kumagai and Oba) uses a static permittivity of 10.4 to 10.5 by axis.", "At a charge of −1 or above, the vacancy's holes can bond the anions around it in many ways. So further starting structures brought those anions together, or moved one towards the empty site. The most promising new structures, if any, were also relaxed in r²SCAN, and count where it finds them clearly lower. A still lower one isn't ruled out.", "The remaining notes are on the crystal's structure and ground state.", "The gap in r²SCAN is typically 20 to 30% too narrow, by our tests."], "caution": "Some of these results are doubtful; see the notes after them.", "structure": {"cell": {"a": 3.866, "c": 18.936}, "sites": [["Ga", "3a", 0, 0, 0], ["Al", "3a", 0, 0, 0.4997], ["P", "3a", 0, 0, 0.125], ["P", "3a", 0, 0, 0.6249]], "relaxed_in": "r²SCAN", "starting_structure": "a guess, made by putting other elements into another crystal's structure, and relaxing or resizing it with learned potentials"}, "values": {"host_band_gap_eV": 2.26, "stable_charges": null, "transition_levels": [{"charges": "+3/+1", "above_valence_band_eV": 0.69, "below_conduction_band_eV": 1.57}, {"charges": "+1/-2", "above_valence_band_eV": null, "below_conduction_band_eV": null}, {"charges": "-2/-3", "above_valence_band_eV": 1.5, "below_conduction_band_eV": 0.76}]}, "ground_state": {"method": "r²SCAN", "program": "our DFT code", "energy_above_hull_meV_per_atom": 3, "magnetic_order": "none"}, "notes_on_the_results": {"notes": ["VASP then ran HSE06 on seven of the defect's structures and on the perfect cell, with the atoms held. Those are the states that were stable in r²SCAN or might become so, and the hybrid hasn't tested any other charge. The valence-band top is the perfect cell's highest level, moved by r²SCAN's step from its k-point to the true top, and the gap of 2.3 eV is HSE06's by our DFT code.", "The study in r²SCAN has these doubts. The closed shell at a charge of −1 came out unstable beside a stable open one, from whose structure it wasn't started. So a lower form or spin of it may have been missed, and its energy and levels aren't settled. That charge may be the lowest in mid-gap, so the energy there isn't settled. The hybrid ran only on its structures, so a level beside a charge of −1 isn't settled here either.", "As the Fermi level rises through the gap, the defect's charge seems to go from +3 to +1, then −2, then −3. (+3/+1) lies 0.69 eV above the valence-band top and 1.57 eV below the conduction-band bottom. It takes more than one electron at once (negative U), and there the charge +2 lies 0.26 eV higher. (+1/−2) isn't settled, and came out 1.17 eV above the valence-band top and 1.09 eV below the conduction-band bottom. It takes more than one electron at once (negative U), and there the charge 0 lies 0.27 eV higher and −1 lies 0.37 eV higher. (−2/−3) lies 1.50 eV above the valence-band top and 0.76 eV below the conduction-band bottom.", "Counting from the valence-band top, the study from r²SCAN's energies, in the same gap, has (+3/+1) at 0.67 eV; (+1/−2) at 1.08 eV; (−2/−3) at 1.58 eV. Not all of that study's levels are settled.", "At a charge of −3, its 4 nearest P (at first 2.37 Å away) move about 0.15 Å inwards. At a charge of −2, with one unpaired electron and 50% of the atoms' spin on one P, its 4 nearest P (at first 2.37 Å away) move about 0.15 Å inwards. At a charge of +1, one P atom nearby moves 2.4 Å, into the empty site, and then has 3 P at 2.26 Å. At a charge of +3, one P atom nearby moves 2.3 Å, into the empty site, and then has 3 P at 2.26 Å.", "At a charge of +1 and +3 it has in effect become P on Al's site beside a vacancy of P. No barrier to that change was calculated, so a plain vacancy may persist, with other levels. Only the nearest neighbours are listed, so longer bonds may be left out."]}, "run_times": {"this_property": ["Our DFT code, r²SCAN single point (4 atoms, 108 k-points): 4 s on 4 vCPUs (AMD EPYC).", "Our DFT code, HSE06 single point with band energies (4 atoms, 108 k-points, bands at 1 k-point): 13 s on 16 vCPUs (AMD EPYC).", "Our DFT code, r²SCAN single point with band energies (4 atoms, 256 k-points, bands at 4 k-points): 3 s on 4 vCPUs (AMD EPYC).", "Our DFT code, r²SCAN DFPT Γ-point phonons, permittivity and Born charges with their ground state (4 atoms, 196 k-points, further k-points of its own for the field's response): 23 s on 4 vCPUs (AMD EPYC).", "pydefect, finite-size charge corrections, 56 runs: 1 to 3 s each on 4 vCPUs, summing to 2.0 min.", "Its runs, timed or not, include those on the perfect crystal, and the semilocal search for the defect's structures."]}}